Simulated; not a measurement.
{"formula": "FeCo4Zn2", "space_group": "Cmmm", "property": "electric field gradients and quadrupole couplings", "method": {"name": "r²SCAN", "program": "dft", "known_error": "In our tests on 74 crystals, none a known magnet or with a U, 83 quadrupole couplings lay typically 10% from the measured ones, but small ones can be far off, and in four salts with nearly degenerate d orbitals Fe's Mössbauer splittings were mostly 1.6 to 3 times too large."}, "notes": ["The gradients are for atoms at rest. Vzz is the tensor's principal value of largest size. A coupling is the size of eQVzz/h, for the isotope's tabulated quadrupole moment Q (Stone, IAEA, INDC(NDS)-0833, 2021). A site's number counts its element's sites in the structure's order.", "The gradients are those of the magnetic state, whose order, uneven filling of the orbitals or slight distortion can give a site a gradient or an asymmetry that the structure's symmetry forbids. Where it makes a site's atoms differ, the largest is given. An NQR line leaves out the hyperfine field of that order, which would split it.", "The remaining notes are on the crystal's structure and ground state.", "r²SCAN puts the magnetic metals Cr, Fe and Co too low in energy beside many of their compounds, so one that has been made can seem unstable, most of all where that element is among its competing phases.", "r²SCAN can give a metal moments that are too large, or that the real one lacks, and can choose the wrong order."], "caution": "Some of these results are doubtful; see the notes after them.", "values": {"sites": {"Fe": {"Vzz_1e21_V_per_m2": 0.37, "asymmetry": 0.65}, "Co1": {"Vzz_1e21_V_per_m2": -0.53, "asymmetry": 0.93, "Vzz_axis": "along a", "isotope": "59Co", "quadrupole_coupling_size_MHz": 5.34, "highest_NQR_line_MHz": 1.04}, "Co2": {"Vzz_1e21_V_per_m2": 1.16, "asymmetry": 0.42, "Vzz_axis": "along b", "isotope": "59Co", "quadrupole_coupling_size_MHz": 11.7, "highest_NQR_line_MHz": 2.47}, "Zn": {"Vzz_1e21_V_per_m2": 1.63, "asymmetry": 0.46, "isotope": "67Zn", "quadrupole_coupling_size_MHz": 4.81, "highest_NQR_line_MHz": 1.39}}}, "structure": {"cell": {"a": 2.766, "b": 22.011, "c": 2.806}, "sites": [["Fe", "2a", 0, 0, 0], ["Co", "4i", 0, 0.1272, 0], ["Co", "4j", 0, 0.4341, 0.5], ["Zn", "4j", 0, 0.3004, 0.5]], "relaxed_in": "r²SCAN", "starting_structure": "a calculated one from the Alexandria database"}, "ground_state": {"method": "r²SCAN", "program": "dft", "energy_above_hull_meV_per_atom": 95, "magnetic_order": "ferromagnetic"}, "notes_on_the_results": {"notes": ["By Löwdin's projections, Co1's d orbitals hold 7.89 electrons, and dxy + dx²−y² − (dxz + dyz)/2 − dz² is +0.03, with z along the axis of Vzz; Co2's d orbitals hold 7.72 electrons, and dxy + dx²−y² − (dxz + dyz)/2 − dz² is +0.01, with z along the axis of Vzz. These counts move charge from anions to cations, so they compare only between sites with like neighbours, and to about 0.03 electron. A positive imbalance makes Vzz more positive, but uneven p orbitals, which aren't counted, often outweigh it.", "At Fe and Zn, a coarser mesh of k-points may change the gradient by up to a quarter, or by 0.04 × 10²¹ V/m² where it is small.", "Where the asymmetry is near 1, Vzz's sign and axis say little.", "The remaining notes are on the crystal's structure and ground state.", "The crystal's relaxation moved far from the starting structure."]}, "run_times": {"this_property": ["r²SCAN single point with electric field gradients, 2 runs (7 atoms, spin-polarised): 2.1 min (2,875 k-points) and 4.0 min (5,400 k-points) on 16 vCPUs (Intel Xeon).", "r²SCAN single point (7 atoms, 1,120 k-points, spin-polarised): 61 s on 16 vCPUs (Intel Xeon).", "Together these used 1.9 vCPU-hours."]}}